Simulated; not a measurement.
{"formula": "Na2S4O6·2H2O", "space_group": "C2", "property": "elastic stiffness", "method": {"name": "r²SCAN, from the stresses under strains of about 1% with the atoms relaxed, at 0 K", "program": "dft", "known_error": "In our tests of r²SCAN on semiconductors and insulators without moments, the bulk modulus was typically 6% from the measured one (167 crystals), and the shear modulus 4%, mostly too high (57)."}, "notes": ["The constants are the independent ones, in Voigt's notation, with x along a and y in the plane of a and b.", "The first three moduli are a polycrystal's, as Hill's means of Reuss's and Voigt's bounds, and they give the sound speeds and the Debye temperature. The hydrostatic bulk modulus is a single crystal's, in the limit of zero pressure. The minimum conductivity is Cahill's estimate of what vibrations alone would carry in the same solid fully disordered, at high temperature, and isn't the crystal's.", "An elastically stable crystal can still have unstable vibrations.", "The remaining notes are on the crystal's structure and ground state.", "The gap in r²SCAN is typically 20 to 30% too narrow, by our tests."], "caution": "Some of these results are doubtful; see the notes after them.", "values": {"bulk_modulus_GPa": 19.3, "shear_modulus_GPa": 9.8, "young_modulus_GPa": 25.2, "poisson_ratio": 0.28, "elastically_stable": true, "elastic_constants_GPa": {"C11": 30.0, "C12": 10.3, "C13": 19.2, "C22": 37.3, "C23": 13.4, "C33": 48.0, "C44": 9.0, "C55": 13.6, "C66": 7.7, "C15": -11.9, "C25": -1.1, "C35": -7.5, "C46": 0.6}, "density_g_per_cm3": 2.12, "hydrostatic_bulk_modulus_GPa": 16.3, "bulk_modulus_bounds_GPa": [16.3, 22.3], "shear_modulus_bounds_GPa": [8.7, 10.9], "universal_anisotropy_index": 1.6, "bulk_over_shear_modulus": 1.97, "young_moduli_along_x_y_z_GPa": [15.0, 31.5, 34.3], "linear_compressibilities_along_x_y_z_per_TPa": [39.5, 14.5, 7.19], "longitudinal_sound_speed_km_per_s": 3.91, "transverse_sound_speed_km_per_s": 2.15, "mean_sound_speed_km_per_s": 2.4, "debye_temperature_K": 301, "minimum_lattice_thermal_conductivity_W_per_m_K": 0.81}, "structure": {"cell": {"a": 14.514, "b": 6.331, "c": 5.42, "beta": 105.7}, "sites": [["Na", "4c", 0.2278, 0, 0.4784], ["H", "4c", 0.086, 0.6464, 0.258], ["H", "4c", 0.0975, 0.6559, 0.5519], ["S", "4c", 0.0234, 0.085, 0.8414], ["S", "4c", 0.1343, 0.3193, 0.9168], ["O", "4c", 0.0892, 0.5271, 0.8836], ["O", "4c", 0.1245, 0.7058, 0.4171], ["O", "4c", 0.1813, 0.2672, 0.7183], ["O", "4c", 0.193, 0.2801, 0.1767]], "relaxed_in": "r²SCAN", "starting_structure": "a calculated one from the Materials Project"}, "ground_state": {"method": "r²SCAN", "program": "dft", "energy_above_hull_meV_per_atom": 40, "magnetic_order": "none"}, "notes_on_the_results": {"notes": ["The crystal is so anisotropic that its polycrystal's bulk modulus, and what follows from that, is only a rough guide."]}, "run_times": {"this_property": ["r²SCAN relaxation in a fixed cell for the elastic constants, 9 runs (18 atoms, 75 k-points): from 15 s (4 steps) to 32 s (9 steps) on 16 vCPUs (AMD EPYC), summing to 3.7 min."]}}